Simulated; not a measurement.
{"formula": "Y3Co2Ge7", "space_group": "Cmmm", "property": "relaxed structure and formation energy", "method": {"name": "r²SCAN", "program": "dft", "known_error": "On alloys and other crystals with few anions or none in our tests, it missed measured formation enthalpies by 0.05 eV per atom and volumes by 1.5% on average. Its competing phases and elements may have used any of our builds. Put on one zero, their energies agreed within 0.13 meV per atom in nine of ten, but about one magnetic run in fifty ended in another state."}, "notes": ["A learned potential took the relaxation's first steps, and DFT finished it. No distortion of lower symmetry was looked for, except any that an order of spins or orbitals brings, so the crystal may be unstable against one.", "The hull is built from a list of measured and predicted phases of these elements, in the same method. Most of those were relaxed by a learned potential and then loosely by DFT, which in a few left the potential's cell as it was.", "In our tests the cohesive energies of 22 transition metals missed by 0.4 eV per atom on average, and a compound carries its elements' errors in proportion.", "The states at the Fermi level are averaged over about 0.1 eV.", "A label such as Y1 counts that element's sites, in the structure's order.", "The formation energy is relative to hcp Y (ferromagnetic in r²SCAN, unlike the real metal; the moments lower that metal by about 40 meV per Y atom), ferromagnetic fcc Co (lower in r²SCAN than its usual form) and diamond Ge.", "Our list of phases has no other structure of this formula, so none was compared.", "r²SCAN puts the magnetic metals Cr, Fe and Co too low in energy beside many of their compounds, so one that has been made can seem unstable, most of all where that element is among its competing phases. In our tests, the formation energies of CoSb, Co₂P, Zr₂Co, HfCo₂, FeGe, FeSi and Cr₃Si lay about 0.1 to 0.2 eV per atom above measured ones, but those of Pt's alloys with Cr or Fe (CrPt₃, FePt, FePt₃ and Fe₃Pt) lay about as far below."], "structure": {"cell": {"a": 4.164, "b": 25.034, "c": 4.173}, "sites": [["Y", "2a", 0, 0, 0], ["Y", "4j", 0, 0.3156, 0.5], ["Co", "4i", 0, 0.1287, 0], ["Ge", "2c", 0.5, 0, 0.5], ["Ge", "4i", 0, 0.22, 0], ["Ge", "4i", 0, 0.4103, 0], ["Ge", "4j", 0, 0.0894, 0.5]], "relaxed_in": "r²SCAN", "before_relaxation": {"source": "a calculated one from the Alexandria database", "space_group": "Cmmm", "cell": {"a": 4.177, "b": 25.263, "c": 4.204}, "sites": [["Y", "2a", 0, 0, 0], ["Y", "4j", 0, 0.3156, 0.5], ["Co", "4i", 0, 0.1289, 0], ["Ge", "2c", 0.5, 0, 0.5], ["Ge", "4i", 0, 0.2198, 0], ["Ge", "4i", 0, 0.4107, 0], ["Ge", "4j", 0, 0.0891, 0.5]]}}, "values": {"formation_energy_eV_per_atom": -0.575, "energy_above_hull_meV_per_atom": 22, "cohesive_energy_eV_per_atom": 4.66, "band_gap_eV": 0.0, "states_at_fermi_level_per_eV_per_atom": 0.49, "unenhanced_sommerfeld_coefficient_mJ_per_K2_per_mol_of_atoms": 1.15, "density_g_per_cm3": 6.82, "volume_Å3_per_atom": 18.12, "magnetic_order": "none", "dimensions_of_bonding": 3, "is_polar": false, "nearest_neighbours_Å": {"Co–Ge": 2.28, "Y–Ge": 2.95}, "neighbours": {"Y1": "12 Ge (4 at 2.95 and 8 at 3.06 Å) and 2 Co at 3.22 Å", "Y2": "10 Ge (4 at 3.08, 4 at 3.16 and 2 at 3.18 Å) and 4 Co at 3.26 Å", "Co": "5 Ge (1 at 2.28, 2 at 2.30 and 2 at 2.31 Å) and 5 Y (1 at 3.22 and 4 at 3.26 Å)", "Ge1": "4 Y at 2.95 Å and 8 Ge (4 at 3.06 and 4 at 3.07 Å) [cuboctahedron]", "Ge2": "1 Co at 2.28 Å, 2 Ge at 2.57 Å and 6 Y (4 at 3.08 and 2 at 3.18 Å)", "Ge3 and Ge4": "2 Co at 2.30 to 2.31 Å (129 to 130° apart), 6 Ge at 2.95 to 3.07 Å and 4 Y at 3.06 to 3.16 Å"}, "shortest_distances_of_other_pairs_Å": {"Y–Y": 3.89}, "lowest_mixture_of_other_formulas": [{"formula": "Y3CoGe6", "space_group": "Cmcm", "share_of_atoms": 0.5, "formation_energy_eV_per_atom": -0.683, "structure_is_from": "our own calculations"}, {"formula": "YCoGe3", "space_group": "Cmmm", "share_of_atoms": 0.333, "formation_energy_eV_per_atom": -0.502, "structure_is_by_analogy": true}, {"formula": "Y2Co3Ge5", "space_group": "C2/c", "share_of_atoms": 0.167, "formation_energy_eV_per_atom": -0.53, "structure_is_from": "the Materials Project"}], "energy_above_that_mixture_meV_per_atom": 22}, "notes_on_the_results": {"notes": ["The relaxed crystal is itself among the listed phases, one from Alexandria.", "No lower state came from starting with parallel or opposed spins. The first, coarse run had moments, which died in the relaxation."]}, "run_times": {"relaxation_and_ground_state": ["The learned potential PET-OMat, first guess at the structure, which DFT may not use (12 atoms): 8 s on 4 vCPUs (AMD EPYC).", "r²SCAN single point, 15 runs: from 8 s (12 atoms, 243 k-points, light settings) to 2.1 min (24 atoms, 144 k-points, spin-polarised, light settings) on 4 vCPUs, summing to 13 min.", "r²SCAN relaxation, 3 runs (12 atoms): from 42 s to 53 s (both of those: 243 k-points, spin-polarised, 6 steps) on 4 vCPUs, summing to 2.4 min.", "r²SCAN single point with band energies (12 atoms, 200 k-points, bands at 179 k-points): 71 s on 4 vCPUs (Intel Xeon Platinum 8259CL).", "Together these used 66 vCPU-minutes."]}}